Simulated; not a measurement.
{"formula": "FeCo6", "space_group": "R-3m", "property": "electric field gradients and quadrupole couplings", "method": {"name": "r²SCAN", "program": "dft", "known_error": "In our tests on 74 crystals, none a known magnet or with a U, 83 quadrupole couplings lay typically 10% from the measured ones, but small ones can be far off, and in four salts with nearly degenerate d orbitals Fe's Mössbauer splittings were mostly 1.6 to 3 times too large."}, "notes": ["The gradients are for atoms at rest. Vzz is the tensor's principal value of largest size. A coupling is the size of eQVzz/h, for the isotope's tabulated quadrupole moment Q (Stone, IAEA, INDC(NDS)-0833, 2021). A site's number counts its element's sites in the structure's order.", "The gradients are those of the magnetic state, whose order, uneven filling of the orbitals or slight distortion can give a site a gradient or an asymmetry that the structure's symmetry forbids. Where it makes a site's atoms differ, the largest is given. An NQR line leaves out the hyperfine field of that order, which would split it.", "The remaining notes are on the crystal's structure and ground state.", "r²SCAN puts the magnetic metals Cr, Fe and Co too low in energy beside many of their compounds, so one that has been made can seem unstable, most of all where that element is among its competing phases.", "r²SCAN can give a metal moments that are too large, or that the real one lacks, and can choose the wrong order."], "caution": "Some of these results are doubtful; see the notes after them.", "structure": {"cell": {"a": 3.974, "c": 17.028}, "sites": [["Fe", "3a", 0, 0, 0], ["Co", "6c", 0, 0, 0.1428], ["Co", "6c", 0, 0, 0.286], ["Co", "6c", 0, 0, 0.4296]], "relaxed_in": "r²SCAN", "starting_structure": "a calculated one from the Alexandria database"}, "values": {"sites": {"Fe": {"Vzz_1e21_V_per_m2": null}, "Co1": {"Vzz_1e21_V_per_m2": -0.69, "asymmetry": 0.0, "Vzz_axis": "along c (along its bonds to Co and Fe)", "isotope": "59Co", "quadrupole_coupling_size_MHz": 7.02, "highest_NQR_line_MHz": 1.5}, "Co2": {"Vzz_1e21_V_per_m2": 0.43, "asymmetry": 0.0, "Vzz_axis": "along c (towards a neighbouring Co)", "isotope": "59Co", "quadrupole_coupling_size_MHz": 4.4, "highest_NQR_line_MHz": 0.943}, "Co3": {"Vzz_1e21_V_per_m2": 0.22, "asymmetry": 0.0, "Vzz_axis": "along c (towards a neighbouring Co)", "isotope": "59Co", "quadrupole_coupling_size_MHz": 2.22, "highest_NQR_line_MHz": 0.477}}}, "ground_state": {"method": "r²SCAN", "program": "dft", "energy_above_hull_meV_per_atom": 10, "magnetic_order": "ferromagnetic"}, "notes_on_the_results": {"notes": ["In 10²¹ V/m², Vzz comes out as −0.04 (asymmetry 0.00) at Fe. That isn't given as a value, since it changes much with the k-points.", "At Co2, a coarser mesh of k-points changes the gradient by 6%.", "At Co3, a coarser mesh of k-points changes the gradient by 18%.", "By Löwdin's projections, Co1's d orbitals hold 7.72 electrons, and dxy + dx²−y² − (dxz + dyz)/2 − dz² is −0.03, with z along the axis of Vzz; Co2's d orbitals hold 7.74 electrons, and dxy + dx²−y² − (dxz + dyz)/2 − dz² is +0.01, with z along the axis of Vzz; Co3's d orbitals hold 7.71 electrons, and dxy + dx²−y² − (dxz + dyz)/2 − dz² is +0.01, with z along the axis of Vzz. These counts move charge from anions to cations, so they compare only between sites with like neighbours, and to about 0.03 electron. A positive imbalance makes Vzz more positive, but uneven p orbitals, which aren't counted, often outweigh it."]}, "run_times": {"this_property": ["r²SCAN single point with electric field gradients, 2 runs (7 atoms, spin-polarised): 52 s (2,560 k-points) and 58 s (5,324 k-points) on 16 vCPUs.", "r²SCAN single point (7 atoms, 1,323 k-points, spin-polarised): 44 s on 4 vCPUs (AMD EPYC).", "Together these used 32 vCPU-minutes."]}}